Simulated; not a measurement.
{"formula": "Cd4Al6O12Te", "space_group": "I-43m", "property": "phonon spectrum", "method": {"name": "harmonic phonons by finite displacements in r²SCAN", "program": "The DFT code for the forces and phonopy 4.13 for the interpolation, with our own scripts for the force constants and sums", "known_error": "In our tests of r²SCAN on insulators without moments, the highest optical frequency at Γ, without any longitudinal shift, was typically 1.3% from the measured one (91 crystals) and the entropy at 298 K 1.2% (62), with nine in ten within about 6 and 4%, but one soft polar mode was 30% too low."}, "notes": ["The force constants are from frozen waves at 3 distinct wavevectors, on a superlattice that is at least 15 Å across.", "The LO–TO splitting is from Born charges and ε∞ found by perturbation theory with r²SCAN.", "The optical frequencies at Γ are without the shift of the longitudinal modes.", "The sums over the modes are given whether or not the crystal survives to each temperature, and leave out anharmonicity and thermal expansion.", "An instability between the calculated wavevectors could be missed, as could a weak one to a uniform strain.", "The Debye temperature is that of a Debye spectrum with the same mean frequency, and can lie far from the usual one, which rests on the sound waves.", "The dispersion's lines are in the reciprocal axes of the conventional cell, and run from Γ up to the wave that doubles the primitive cell. A point with * is interpolated, which is least sure for the lowest branches, and can make a real mode imaginary. At ζ = 0 the longitudinal modes have their shift for that direction.", "The values leave out spin–orbit coupling.", "The remaining notes are on the crystal's structure and ground state.", "The gap in r²SCAN is typically 20 to 30% too narrow, by our tests.", "With spin–orbit coupling a gap in r²SCAN is usually too narrow, so it needn't be nearer the real one than the gap without."], "structure": {"cell": {"a": 8.977}, "sites": [["Cd", "8c", 0.1799, 0.1799, 0.1799], ["Al", "12d", 0.25, 0.5, 0], ["O", "24g", 0.1436, 0.1436, 0.4207], ["Te", "2a", 0, 0, 0]], "relaxed_in": "r²SCAN", "starting_structure": "a calculated one from the Materials Project"}, "values": {"has_imaginary_modes": false, "highest_frequency_cm-1": 896, "optical_frequencies_at_gamma_cm-1": [71, 71, 71, 81, 81, 81, 115, 115, 115, 116, 116, 123, 149, 149, 149, 169, 169, 169, 175, 198, 198, 198, 250, 262, 262, 267, 267, 267, 299, 299, 299, 376, 376, 376, 414, 414, 414, 426, 426, 426, 470, 470, 547, 557, 557, 557, 577, 577, 658, 658, 658, 695, 695, 695, 800, 824, 824, 824, 838, 838, 838, 855, 855, 874, 874, 874], "highest_longitudinal_frequency_at_gamma_cm-1": 889, "frequencies_at_zone_boundary_cm-1": {"N": [45, 54, 56, 56, 78, 86, 90, 93, 102, 103, 105, 114, 120, 132, 136, 142, 148, 152, 154, 166, 171, 185, 204, 217, 234, 239, 249, 260, 260, 263, 275, 296, 315, 338, 340, 340, 369, 382, 408, 417, 428, 431, 436, 474, 489, 540, 547, 557, 580, 598, 615, 637, 654, 658, 660, 699, 731, 810, 814, 822, 837, 839, 841, 844, 856, 873, 873, 880, 896], "H": [50, 50, 50, 82, 82, 82, 96, 96, 96, 108, 108, 130, 130, 130, 137, 148, 148, 148, 172, 172, 172, 202, 202, 221, 221, 221, 254, 254, 254, 310, 310, 310, 318, 323, 323, 323, 346, 346, 408, 408, 408, 443, 443, 443, 517, 536, 536, 604, 604, 604, 626, 626, 626, 673, 683, 683, 683, 820, 820, 820, 824, 839, 839, 839, 869, 869, 886, 886, 886]}, "dispersion_cm-1": {"(ζ, 0, 0)": {"ζ = 0": [0, 0, 0, 71, 71, 71, 81, 81, 81, 115, 115, 116, 116, 123, 129, 149, 149, 152, 169, 169, 169, 175, 198, 198, 207, 250, 262, 262, 267, 267, 267, 299, 299, 302, 376, 376, 376, 414, 414, 426, 426, 426, 442, 470, 470, 547, 557, 557, 557, 577, 577, 658, 658, 671, 695, 695, 717, 800, 824, 824, 838, 838, 838, 855, 855, 874, 874, 874, 889], "ζ = 1/2*": [47, 47, 57, 71, 71, 87, 90, 91, 91, 106, 112, 114, 122, 122, 132, 149, 149, 152, 157, 169, 169, 195, 207, 207, 226, 237, 240, 257, 257, 279, 282, 312, 312, 312, 343, 343, 379, 383, 413, 413, 419, 437, 437, 451, 502, 541, 541, 578, 578, 591, 607, 641, 641, 665, 692, 692, 710, 808, 822, 822, 837, 838, 838, 840, 859, 876, 880, 880, 889], "ζ = 1": [50, 50, 50, 82, 82, 82, 96, 96, 96, 108, 108, 130, 130, 130, 137, 148, 148, 148, 172, 172, 172, 202, 202, 221, 221, 221, 254, 254, 254, 310, 310, 310, 318, 323, 323, 323, 346, 346, 408, 408, 408, 443, 443, 443, 517, 536, 536, 604, 604, 604, 626, 626, 626, 673, 683, 683, 683, 820, 820, 820, 824, 839, 839, 839, 869, 869, 886, 886, 886]}, "(ζ, ζ, 0)": {"ζ = 0": [0, 0, 0, 71, 71, 71, 81, 81, 81, 115, 115, 116, 116, 123, 129, 149, 149, 152, 169, 169, 169, 175, 198, 198, 207, 250, 262, 262, 267, 267, 267, 299, 299, 302, 376, 376, 376, 414, 414, 426, 426, 426, 442, 470, 470, 547, 557, 557, 557, 577, 577, 658, 658, 671, 695, 695, 717, 800, 824, 824, 838, 838, 838, 855, 855, 874, 874, 874, 889], "ζ = 1/4*": [31, 37, 59, 67, 71, 77, 86, 87, 88, 110, 112, 113, 115, 122, 139, 145, 148, 152, 155, 164, 167, 198, 201, 207, 221, 244, 248, 258, 262, 265, 274, 301, 307, 313, 357, 364, 372, 399, 412, 423, 426, 428, 439, 472, 482, 544, 549, 557, 567, 586, 596, 649, 654, 663, 682, 697, 724, 804, 820, 823, 837, 838, 839, 849, 856, 874, 876, 877, 891], "ζ = 1/2": [45, 54, 56, 56, 78, 86, 90, 93, 102, 103, 105, 114, 120, 132, 136, 142, 148, 152, 154, 166, 171, 185, 204, 217, 234, 239, 249, 260, 260, 263, 275, 296, 315, 338, 340, 340, 369, 382, 408, 417, 428, 431, 436, 474, 489, 540, 547, 557, 580, 598, 615, 637, 654, 658, 660, 699, 731, 810, 814, 822, 837, 839, 841, 844, 856, 873, 873, 880, 896]}, "(ζ, ζ, ζ)": {"ζ = 0": [0, 0, 0, 71, 71, 71, 81, 81, 81, 115, 115, 116, 116, 123, 129, 149, 149, 152, 169, 169, 169, 175, 198, 198, 207, 250, 262, 262, 267, 267, 267, 299, 299, 302, 376, 376, 376, 414, 414, 426, 426, 426, 442, 470, 470, 547, 557, 557, 557, 577, 577, 658, 658, 671, 695, 695, 717, 800, 824, 824, 838, 838, 838, 855, 855, 874, 874, 874, 889], "ζ = 1/2*": [56, 56, 56, 65, 65, 77, 77, 77, 115, 115, 115, 121, 127, 127, 127, 149, 149, 150, 150, 150, 193, 193, 193, 199, 247, 247, 247, 247, 247, 274, 290, 290, 290, 352, 352, 352, 380, 380, 380, 397, 429, 429, 474, 474, 474, 544, 544, 544, 598, 598, 598, 658, 658, 658, 660, 660, 758, 813, 813, 813, 835, 842, 842, 856, 856, 856, 884, 884, 884], "ζ = 1": [50, 50, 50, 82, 82, 82, 96, 96, 96, 108, 108, 130, 130, 130, 137, 148, 148, 148, 172, 172, 172, 202, 202, 221, 221, 221, 254, 254, 254, 310, 310, 310, 318, 323, 323, 323, 346, 346, 408, 408, 408, 443, 443, 443, 517, 536, 536, 604, 604, 604, 626, 626, 626, 673, 683, 683, 683, 820, 820, 820, 824, 839, 839, 839, 869, 869, 886, 886, 886]}}, "density_of_states": {"bin_width_cm-1": 50, "percent_of_modes": [2, 11, 12, 7, 7, 7, 6, 4, 7, 3, 3, 4, 4, 5, 1, 0, 10, 7]}, "mean_frequency_cm-1": 403, "mean_frequency_by_element_cm-1": {"Cd": 117, "Al": 485, "O": 481, "Te": 110}, "debye_temperature_of_the_mean_frequency_K": 773, "widest_gap_cm-1": 42, "branch_groups": [{"branches": 45, "range_cm-1": [0, 517], "kinetic_energy_percent": {"O": 44, "Cd": 27, "Al": 22}}, {"branches": 12, "range_cm-1": [536, 758], "kinetic_energy_percent": {"O": 58, "Al": 42}}, {"branches": 12, "range_cm-1": [800, 896], "kinetic_energy_percent": {"O": 76, "Al": 24}}], "zero_point_energy_meV_per_atom": 75.0, "vibrational_free_energy_meV_per_atom": {"50 K": 75, "100 K": 72, "200 K": 62, "298 K": 44, "600 K": -43, "1000 K": -213}, "vibrational_entropy_J_per_K_mol_atoms": {"50 K": 2.1, "100 K": 6.2, "200 K": 13.9, "298 K": 20.3, "600 K": 34.6, "1000 K": 46.5}, "isochoric_heat_capacity_J_per_K_mol_atoms": {"50 K": 3.9, "100 K": 8.3, "200 K": 14.1, "298 K": 17.8, "600 K": 22.5, "1000 K": 24.0}, "isochoric_specific_heat_at_298_K_J_per_g_K": 0.44, "mean_on_site_force_constant_N_per_m": {"Cd": 128, "Al": 464, "O": 284, "Te": 109}, "rms_displacement_along_one_axis_at_298_K_Å": {"Cd": 0.098, "Al": 0.077, "O": 0.097, "Te": 0.102}, "rms_displacement_along_one_axis_at_0_K_Å": {"Cd": 0.041, "Al": 0.044, "O": 0.058, "Te": 0.039}}, "ground_state": {"method": "r²SCAN", "program": "dft", "energy_above_hull_meV_per_atom": 0, "magnetic_order": "none"}, "notes_on_the_results": {"notes": ["The zone's boundary is listed only where a wave doubles the cell. The softest mode there has 50% of its kinetic energy on Cd and 37% on Te. Te moves furthest."]}, "run_times": {"this_property": ["r²SCAN single point (23 atoms, 4×4×4 k-mesh): 21 s on 4 vCPUs (AMD EPYC).", "r²SCAN single point, 32 runs: from 11 s (23 atoms, 4×4×4 k-mesh) to 34 s (46 atoms, 32 k-points) on 16 vCPUs (AMD EPYC), summing to 13 min.", "r²SCAN DFPT permittivity and Born charges with their ground state (23 atoms, 3×3×3 k-mesh, further k-points of its own for the field's response): 18 s on 16 vCPUs (AMD EPYC).", "phonopy, phonon spectrum and thermal properties from given force constants (23 atoms): 4 s on 4 vCPUs (AMD EPYC).", "phonopy, phonon density of states from given force constants (23 atoms): 3 s on 4 vCPUs (AMD EPYC).", "phonopy, phonon dispersion from given force constants (23 atoms): 3 s on 4 vCPUs (AMD EPYC).", "Together these used 3.5 vCPU-hours."]}}